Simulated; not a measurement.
{"material": "amorphous Al₄₂B₂₉Ca₁₇Si₁₂ oxide", "family": "silicate glasses and oxynitrides", "design": {"base": "Al", "second": "B", "second_percent": 29, "third": "Si", "third_percent": 12, "fourth": "Ca", "fourth_percent": 17, "nitrogen": 0}, "nominal_atomic_percent": {"Al": 16.97, "B": 11.72, "Ca": 6.87, "O": 59.6, "Si": 4.85}, "method": "The learned potential PET-MAD-S 1.6 cooled 6 melts of about 101 atoms (starting temperature 3400 to 3900 K) at 93 to 110 K/ps, with its pressure corrected to DFT's, to 45% of their starting temperature, and then to 300 K in a few ps. r²SCAN+rVV10 then relaxed each glass's atoms and volume at 0 K. Springs kept the hot anions from pairing. So fast a quench leaves more disorder than a real glass has, and the composition may really crystallise or unmix. VASP then calculated the cells in r²SCAN+rVV10 at one k-point, without spin. A cell counts as relaxed if no force is over 0.15 eV/Å. A learned potential proposes how the ions follow a strain or a field, and directions in which it slides are pinned. That can leave one cell's modulus a fifth too high. The moduli are Voigt's averages, an upper bound. Neighbours are counted within 1.32 times the cation's usual distance to its three nearest anions, and their means are over the cations. The mean bond length averages each kind of bond's median. The formation energy is from the elements' crystals and molecules, whose runs had their own cutoff and k-meshes, with no correction. The electrons' responses are plain r²SCAN's. The spectrum is of independent electrons on a finer mesh, with the empty bands raised by HSE06's shift. Tauc's line is fitted where α is 30,000 to 200,000 per cm, and no gap is given where it ends well below the cells' lowest transitions. The index is at 633 nm, from ε∞ in a finite field, with that spectrum's dispersion.", "check_against_measurements": {"summary": "Against measurements on dense films and bulk glasses of oxides and oxynitrides, this method's mean error, and its root-mean-square error in a change, were: density 1% low and 5% (45 cases); Young's modulus 18% low and 21% (29 cases); index 1% high and 3% (34 cases); dielectric constant κ 3% low and 37% (76 cases); Tauc gap 13% low and 23% (31 cases, and 1 with no value). Over amorphous materials of all sorts, they were 1% high and 2% for 50 bond lengths, and 1% high and 13% for 53 coordination numbers. No formation energy or thermal conductivity was compared.", "properties": {"density": {"bar": "met", "least_change_taken_as_resolved": "12%"}, "Young's modulus": {"bar": "missed, with an error in a change of 21% (23% among films), against a bar of 11% and 64% for predicting no change", "least_change_taken_as_resolved": "26%"}, "refractive index": {"bar": "missed, with an error in a change of 4.1% among films, against a bar of 3.5% and 19% for predicting no change", "least_change_taken_as_resolved": "7%"}, "dielectric constant κ": {"bar": "missed, with an error in a change of 37% (45% among films), against a bar of 15% and 90% for predicting no change", "least_change_taken_as_resolved": "45%"}, "Tauc gap": {"bar": "missed, with an error in a change of 23%, against a bar of 9% and 39% for predicting no change", "least_change_taken_as_resolved": "26%"}, "mean bond length": {"bar": "missed, with an error in a change of 2.7% among films, against a bar of 2% and 22% for predicting no change", "least_change_taken_as_resolved": "4%"}, "mean coordination number": {"bar": "missed, with an error in a change of 13% (15% among films), against a bar of 10% and 69% for predicting no change", "least_change_taken_as_resolved": "17%"}}}, "density_g_per_cm3": {"mean": 2.632, "standard_error": 0.046, "cells": 6}, "youngs_modulus_gpa": {"mean": 84.0, "standard_error": 4.363, "cells": 6}, "refractive_index": {"mean": 1.606, "standard_error": 0.01, "cells": 4}, "static_dielectric_constant": {"mean": 6.953, "standard_error": 0.327, "cells": 4}, "tauc_gap_ev": {"mean": 6.542, "standard_error": 0.071, "cells": 4}, "mean_coordination": {"mean": 4.327, "standard_error": 0.053, "cells": 6}, "mean_bond_length_angstrom": {"mean": 1.847, "standard_error": 0.01, "cells": 6}, "formation_energy_ev_per_atom": {"mean": -3.037, "standard_error": 0.01, "cells": 6}, "reuss_lower_bound_on_youngs_modulus_gpa": 73.804, "neighbours": {"Al": {"O": {"number": 4.379, "median_distance_angstrom": 1.781}}, "B": {"O": {"number": 3.056, "median_distance_angstrom": 1.377}}, "Ca": {"O": {"number": 6.571, "median_distance_angstrom": 2.419}}, "O": {"Al": {"number": 1.249, "median_distance_angstrom": 1.781}, "B": {"number": 0.601, "median_distance_angstrom": 1.377}, "Ca": {"number": 0.765, "median_distance_angstrom": 2.419}, "Si": {"number": 0.321, "median_distance_angstrom": 1.625}}, "Si": {"O": {"number": 4.0, "median_distance_angstrom": 1.625}}}, "spectrum": {"note": "Near and below the gap it includes the defect states that so fast a quench leaves.", "photon_energy_ev": [5.5, 6.0, 6.5, 7.0, 7.5, 8.0, 8.5, 9.0, 9.5], "epsilon_2": [0.0, 0.004, 0.031, 0.094, 0.226, 0.446, 0.759, 1.187, 1.762]}, "notes_on_the_results": {"remarks": ["HSE06's highest filled and lowest empty levels at Γ, which may be a defect's, lie 5.71, 5.62, 5.81, 5.92 eV apart in the cells. It puts the six levels on each side of the gap 1.21 eV further apart, on average, than r²SCAN does.", "Tauc's line is fitted to the cells' mean r²SCAN spectrum of independent electrons, raised by that much, where α is 30,000 to 200,000 cm⁻¹. α first reaches 10,000 cm⁻¹ at 6.85 eV and 100,000 cm⁻¹ at 8.05 eV.", "The cells' own indices are 1.618, 1.587, 1.626, 1.592, and those cells' mean density is 2.690 g/cm³."]}, "run_times": ["melt and quench on the learned potential PET-MAD-S 1.6 (with VASP's single points, to correct its pressure), 6 runs (99 to 104 atoms): 5,958 to 11,538 s each on 4 vCPUs (AMD EPYC, Intel Xeon).", "r²SCAN+rVV10 relaxation in VASP, 6 runs (99 to 104 atoms): 247 to 990 s each on 16 vCPUs (AMD EPYC, Intel Xeon).", "r²SCAN response to a field in VASP, 4 runs (99 to 104 atoms): 798 to 1,669 s each on 16 vCPUs (AMD EPYC).", "r²SCAN+rVV10 force constants in VASP, 4 runs (99 to 104 atoms): 513 to 739 s each on 16 vCPUs (AMD EPYC).", "r²SCAN+rVV10 elastic constants in VASP, 6 runs (99 to 104 atoms): 705 to 1,365 s each on 16 vCPUs (AMD EPYC).", "HSE06 levels in VASP, 4 runs (99 to 104 atoms): 156 to 180 s each on 16 vCPUs (AMD EPYC).", "r²SCAN optical spectrum in VASP, 4 runs (99 to 104 atoms): 411 to 1,553 s each on 16 vCPUs (AMD EPYC)."]}